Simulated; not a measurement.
{"formula": "In3MoO7", "space_group": "P2_1", "property": "effective masses", "method": {"name": "r²SCAN+U without spin–orbit coupling or phonons, as the bare bands' conductivity masses, averaged over each edge's carriers at 300 K", "program": "The DFT code and BoltzTraP2 26.3.1"}, "notes": ["A carrier's mass is the harmonic mean over directions.", "The distance to the next band is the least at one k-point, among the states within 0.1 eV of the edge.", "A density-of-states mass is that of one band with both spins which would hold as many carriers.", "Spin–orbit coupling on its heavy atoms can change the masses markedly.", "The moments are held in their order, which a real crystal may have lost at 300 K. Another order, even of nearly the same energy, can halve or double a heavy mass.", "These masses can depend strongly on the U, and with the same U two codes differed by a quarter in one of our tests. Real carriers in such a crystal may hop as small polarons, which are left out.", "Coordinates of k are in the reciprocal axes of the conventional cell.", "The remaining notes are on the crystal's structure and ground state.", "The gap in r²SCAN+U may be too narrow, but a U on Mo or W can also open a gap in a crystal that is really a metal.", "r²SCAN+U can choose the wrong magnetic order, or give one to a crystal that really has none.", "A U can give moments to a compound with one d electron that really has none, as it does the metal SrVO₃, and VO₂, whose ions really pair.", "With a U, an order of the d orbitals can distort a crystal far more than it really does."], "caution": "Some of these results are doubtful; see the notes after them.", "structure": {"cell": {"a": 6.093, "b": 7.248, "c": 6.379, "beta": 108.63}, "sites": [["In", "2a", 0.0024, 0, 0.0234], ["In", "2a", 0.4616, 0.9893, 0.5022], ["In", "2a", 0.488, 0.25, 0.9779], ["Mo", "2a", 0.0016, 0.7556, 0.5032], ["O", "2a", 0.0684, 0.0001, 0.4133], ["O", "2a", 0.1045, 0.2291, 0.8473], ["O", "2a", 0.1137, 0.7788, 0.8334], ["O", "2a", 0.2871, 0.6898, 0.4997], ["O", "2a", 0.3188, 0.2743, 0.5548], ["O", "2a", 0.3809, 0.0032, 0.1576], ["O", "2a", 0.3875, 0.4919, 0.1466]], "relaxed_in": "r²SCAN+U (U = 2.7 eV on Mo)", "starting_structure": "a calculated one from the Alexandria database"}, "values": {"electron_mass_mₑ": 0.33, "electron_masses_by_direction_mₑ": {"at 3° from the normal to the ab plane": 0.31, "across that direction": 0.34}, "electron_density_of_states_mass_mₑ": 0.2, "effective_density_of_conduction_states_at_300_K_per_cm3": 2.3e+18, "conduction_bottom_at": "Γ", "distance_to_the_next_conduction_band_of_its_spin_eV": 1.4, "distance_to_the_conduction_bottom_of_the_other_spin_eV": 0.34, "hole_mass_mₑ": 5.3, "hole_masses_by_direction_mₑ": {"along b": 2.6, "at 3° from the normal to the ab plane": 7.6, "at 3° from a": 20}, "hole_density_of_states_mass_mₑ": 9.3, "effective_density_of_valence_states_at_300_K_per_cm3": 7.1e+20, "valence_top_at": "near k = (0.26, 0.2, 0.19)", "distance_to_the_next_valence_band_of_its_spin_eV": 0.0, "distance_to_the_valence_top_of_the_other_spin_eV": 0.97}, "ground_state": {"method": "r²SCAN+U", "program": "dft", "energy_above_hull_meV_per_atom": 81, "magnetic_order": "ferromagnetic", "kind_of_order_is_decided_in_this_method": false}, "notes_on_the_results": {"notes": ["The valence band comes within 0.02 eV of its top at a point near k = (0.29, 0.22, 0.18) too.", "HSE06 puts the valence top near k = (0.5, 0.31, −0.07), so the holes' masses may differ from these.", "The remaining notes are on the crystal's structure and ground state.", "The crystal's relaxation began in space group C222_1 with 22 atoms in the primitive cell, and didn't keep that symmetry.", "The magnetic order is undecided, since an order that lay near or below parallel spins in rougher runs has no final run on this structure."], "on_the_method": {"known_error": "We have no test on magnets or on bands as narrow as its holes', whose masses depend strongly on the functional and the U, and whose real carriers often hop as small polarons."}}, "run_times": {"this_property": ["r²SCAN+U single point with band energies, 6 runs (22 atoms, 144 k-points, spin-polarised): from 40 s (bands at 1 k-point) to 2.0 min (bands at 303 k-points) on 16 vCPUs (AMD EPYC), summing to 9.2 min.", "BoltzTraP2, band interpolation and Boltzmann transport (22 atoms, 4 bands, 634 irreducible k-points): 10 s on 4 vCPUs (AMD EPYC).", "Together these used 2.5 vCPU-hours."]}}